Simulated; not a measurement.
{"formula": "Cs2YNpS4", "space_group": "P2/m", "property": "effective masses", "method": {"name": "r²SCAN+rVV10 without spin–orbit coupling or phonons, as the bare bands' conductivity masses, averaged over each edge's carriers at 300 K", "program": "The DFT code and BoltzTraP2 26.3.1"}, "notes": ["A carrier's mass is the harmonic mean over directions.", "The distance to the next band is the least at one k-point, among the states within 0.1 eV of the edge.", "The moments are held in their order, which a real crystal may have lost at 300 K. Another order, even of nearly the same energy, can halve or double a heavy mass.", "In reality an actinide's 5f bands are much changed by spin–orbit coupling and by correlation, which are left out, so the figures for any edge that is made of them are only a rough guide.", "The remaining notes are on the crystal's structure and ground state.", "A partly filled 5f shell has several states in r²SCAN, and a calculation can end in one that is up to 0.1 eV per atom above the lowest, with another gap and another ranking of the magnetic orders.", "The ground state's moments on neptunium are the spins alone, without the orbital moments that spin–orbit coupling brings. The real moments on neptunium, and their order, may be quite different, or they may vanish.", "r²SCAN puts the filled 5f levels of neptunium too high and the empty ones too low, so the real gap may be much wider than r²SCAN's.", "With spin–orbit coupling a gap in r²SCAN+rVV10 is usually too narrow, so it needn't be nearer the real one than the gap without.", "r²SCAN+rVV10 can choose the wrong magnetic order, or give one to a crystal that really has none."], "caution": "Some of these results are doubtful; see the notes after them.", "structure": {"cell": {"a": 7.147, "b": 4.127, "c": 8.359, "beta": 106.53}, "sites": [["Cs", "1a", 0, 0, 0], ["Cs", "1e", 0.5, 0.5, 0], ["Y", "1f", 0, 0.5, 0.5], ["Np", "1g", 0.5, 0, 0.5], ["S", "2m", 0.2223, 0, 0.6835], ["S", "2n", 0.2659, 0.5, 0.3154]], "relaxed_in": "r²SCAN+rVV10", "starting_structure": "a calculated one from the Alexandria database"}, "values": {"electron_mass_mₑ": 0.51, "electron_masses_by_direction_mₑ": {"at 9° from a": 0.46, "along b": 0.48, "at 9° from the normal to the ab plane": 0.62}, "electron_density_of_states_mass_mₑ": 0.93, "effective_density_of_conduction_states_at_300_K_per_cm3": 2.3e+19, "distance_to_the_next_conduction_band_of_its_spin_eV": 0.02, "hole_mass_mₑ": 3.4, "hole_masses_by_direction_mₑ": {"along b": 1.4, "at 7° from a": 8.5, "at 7° from the normal to the ab plane": 42}, "hole_density_of_states_mass_mₑ": 4.1, "effective_density_of_valence_states_at_300_K_per_cm3": 2.1e+20, "distance_to_the_next_valence_band_of_its_spin_eV": 0.02}, "ground_state": {"method": "r²SCAN+rVV10", "program": "dft", "energy_above_hull_meV_per_atom": 5, "magnetic_order": "antiferromagnetic"}, "notes_on_the_results": {"notes": ["The gap of these bands, 0.86 eV, is well under HSE06's, 1.81, so their edges may be other states than the real ones, or have other shapes.", "The magnetic cell is twice as large as the crystal's primitive cell. That folds the bands, so the next band can be the same one, brought from another wavevector."], "on_the_method": {"known_error": "We have no test on magnets or on bands as narrow as its holes', whose masses depend strongly on the functional, and whose real carriers often hop as small polarons."}}, "run_times": {"this_property": ["r²SCAN+rVV10 single point with band energies, 6 runs (16 atoms, 84 k-points, spin-polarised): from 9.6 min (bands at 262 k-points) to 15 min (bands at 320 k-points) on 16 vCPUs (Intel Xeon), summing to 70 min.", "BoltzTraP2, band interpolation and Boltzmann transport (16 atoms, 14 bands, 744 irreducible k-points): 32 s on 4 vCPUs (AMD EPYC).", "Together these used 19 vCPU-hours."]}}